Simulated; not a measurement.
{"formula": "Ag2In2TeSe3", "space_group": "C2", "property": "relaxed structure and formation energy", "method": {"name": "r²SCAN+rVV10", "program": "dft", "known_error": "On compounds with a large volume per atom in our tests, it missed measured formation enthalpies by 0.06 eV per atom and volumes by 1.7% on average. Its competing phases and elements may have used one too. Put on one zero, their energies agreed within 0.13 meV per atom in nine of ten, but about one magnetic run in fifty ended in another state."}, "notes": ["A learned potential took the relaxation's first steps, and DFT finished it. No distortion of lower symmetry was looked for, except any that an order of spins or orbitals brings, so the crystal may be unstable against one.", "The values with spin–orbit coupling rest on a further run, with no atom moved. All the others leave it out.", "The hull is built from a list of measured and predicted phases of these elements, in the same method. Most of those were relaxed by a learned potential and then loosely by DFT, which in a few left the potential's cell as it was.", "In our tests the cohesive energies of 22 transition metals missed by 0.4 eV per atom on average, and a compound carries its elements' errors in proportion.", "A label such as Se1 counts that element's sites, in the structure's order.", "The formation energy is relative to fcc Ag, fcc In, trigonal Te and trigonal Se.", "Our list of phases has no other structure of this formula, so none was compared.", "r²SCAN+rVV10 puts Cu's and Ag's filled d levels too high, so such a compound's gap is typically 0.6 to 1.1 eV too narrow, and can close."], "caution": "Some of these results are doubtful; see the notes after them.", "structure": {"cell": {"a": 13.485, "b": 6.165, "c": 6.248, "beta": 116.81}, "sites": [["Ag", "4c", 0.1331, 0, 0.8679], ["In", "4c", 0.1272, 0.5196, 0.3848], ["Te", "2a", 0, 0.2526, 0], ["Se", "2b", 0, 0.7603, 0.5], ["Se", "4c", 0.2507, 0.2659, 0.7412]], "relaxed_in": "r²SCAN+rVV10", "before_relaxation": {"source": "a calculated one from the Open Quantum Materials Database", "space_group": "C2", "cell": {"a": 13.637, "b": 6.259, "c": 6.269, "beta": 117.02}, "sites": [["Ag", "4c", 0.1291, 0, 0.8699], ["In", "4c", 0.1293, 0.5197, 0.3899], ["Te", "2a", 0, 0.2565, 0], ["Se", "2b", 0, 0.7584, 0.5], ["Se", "4c", 0.25, 0.2597, 0.7456]]}}, "values": {"formation_energy_eV_per_atom": -0.449, "energy_above_hull_meV_per_atom": 8, "cohesive_energy_eV_per_atom": 3.23, "band_gap_eV": 0.41, "gap_is_direct": true, "least_direct_gap_eV": 0.41, "density_g_per_cm3": 5.8, "volume_Å3_per_atom": 28.97, "magnetic_order": "none", "formation_energy_with_spin_orbit_eV_per_atom": -0.446, "band_gap_with_spin_orbit_eV": 0.33, "least_direct_gap_with_spin_orbit_eV": 0.33, "dimensions_of_bonding": 3, "is_polar": true, "nearest_neighbours_Å": {"In–Se": 2.6, "Ag–Se": 2.64, "Ag–Te": 2.77}, "neighbours": {"Ag": "3 Se (2 at 2.64 and 1 at 2.66 Å) and 1 Te at 2.77 Å [AgSe₃Te tetrahedron, angles 103 to 115°]", "In": "3 Se (1 at 2.60 and 2 at 2.61 Å) and 1 Te at 2.78 Å [InSe₃Te tetrahedron]", "Te": "2 Ag at 2.77 Å and 2 In at 2.78 Å", "Se1": "2 In at 2.60 Å and 2 Ag at 2.64 Å", "Se2": "2 In at 2.61 Å and 2 Ag at 2.64 and 2.66 Å"}, "lowest_mixture_of_other_formulas": [{"formula": "AgIn5Se8", "space_group": "F-43m", "share_of_atoms": 0.656, "formation_energy_eV_per_atom": -0.63, "structure_is_by_analogy": true}, {"formula": "Ag2Te", "space_group": "P2_1/c", "share_of_atoms": 0.281, "formation_energy_eV_per_atom": -0.081, "structure_is_from": "the Materials Project"}, {"formula": "AgInTe2", "space_group": "I-42d", "share_of_atoms": 0.062, "formation_energy_eV_per_atom": -0.325, "structure_is_from": "the Materials Project"}], "energy_above_that_mixture_meV_per_atom": 8}, "notes_on_the_results": {"notes": ["With a gap as narrow as this crystal's, r²SCAN+rVV10 can put the wrong valley lowest, as it does in Ge.", "Through its 1 Te and 3 Se, Ag shares corners with 4 Ag (Ag–Se/Te–Ag 104 to 112°) and 8 In. Through its 1 Te and 3 Se, In shares corners with 8 Ag and 4 In (In–Se/Te–In 107 to 110°).", "The AgIn₅Se₈ in the mixture lies 6 meV per atom below a measured form, which is in space group P-42m (COD 1509418).", "No moments survive from a start with parallel spins.", "The band gap is direct, at Γ.", "Spin–orbit coupling changes the gap by at most a third, and on average narrows the direct gaps by under a third of the least one, so the bands are taken not to be inverted by it."]}, "run_times": {"relaxation_and_ground_state": ["The learned potential PET-MAD, first guess at the structure, which DFT may not use (8 atoms): 13 s on 4 vCPUs (AMD EPYC).", "r²SCAN+rVV10 single point, 3 runs (8 atoms): from 13 s (48 k-points) to 26 s (180 k-points) on 4 vCPUs (AMD EPYC), summing to 53 s.", "r²SCAN+rVV10 single point (8 atoms, 6×6×6 k-mesh): 12 s on 16 vCPUs (AMD EPYC).", "r²SCAN+rVV10 relaxation (8 atoms, 75 k-points, 5 steps): 12 s on 16 vCPUs (AMD EPYC).", "r²SCAN+rVV10 single point with band energies (8 atoms, 96 k-points, bands at 180 k-points): 18 s on 16 vCPUs (AMD EPYC).", "r²SCAN+rVV10 single point with band energies, 3 runs (8 atoms, 96 k-points): from 12 s (bands at 5 k-points) to 26 s (bands at 6 k-points) on 4 vCPUs, summing to 53 s.", "r²SCAN+rVV10+SOC single point with band energies, 2 runs (8 atoms, 48 k-points): 13 s (bands at 11 k-points) and 20 s (with a search for the band edges over many further k-points) on 16 vCPUs (AMD EPYC).", "Together these used 28 vCPU-minutes."]}}